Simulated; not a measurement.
{"formula": "ZnSO4", "space_group": "Pnma", "property": "point defect", "of": {"defect": "Mg on Zn's site"}, "method": {"name": "DD-RSH-CAM supercell at one k-point, with the atoms held where r²SCAN left them after a search in PBEsol, and corrected for its size", "program": "VASP 6.6.1, with our DFT code for the band gap and the permittivities, and pydefect 0.10.1 for the correction"}, "notes": ["An electron that might trap itself beside it wasn't sought. Only the nearest neighbours are listed, so longer bonds may be left out.", "In our tests on nine oxides of Zn, Cd or main-group metals, DD-RSH-CAM's gap was always wider than the measured one, by 0.7 eV on average. So this gap may be too wide, and levels may lie nearer one edge or both than is given.", "The remaining notes are on the crystal's structure and ground state.", "The gap in r²SCAN is typically 20 to 30% too narrow, by our tests."], "caution": "Some of these results are doubtful; see the notes after them.", "values": {"host_band_gap_eV": 8.89, "stable_charges": null, "transition_levels": [{"charges": "+1/0", "above_valence_band_eV": null, "below_conduction_band_eV": null}]}, "structure": {"cell": {"a": 8.615, "b": 6.678, "c": 4.763}, "sites": [["Zn", "4a", 0, 0, 0], ["S", "4c", 0.1785, 0.25, 0.4709], ["O", "4c", 0.1261, 0.25, 0.7676], ["O", "4c", 0.353, 0.25, 0.453], ["O", "8d", 0.125, 0.0663, 0.3331]], "relaxed_in": "r²SCAN", "starting_structure": "a measured one from the Crystallography Open Database"}, "ground_state": {"method": "r²SCAN", "program": "our DFT code", "energy_above_hull_meV_per_atom": 0, "magnetic_order": "none"}, "notes_on_the_results": {"notes": ["By its imaginary polar vibration the perfect crystal would distort at 0 K, and these numbers are for the undistorted form.", "Charges from +2 to −2 were calculated, in a supercell of 96 atoms whose images lie 10.9 Å apart. There, at one mean-value k-point, away from Γ, VASP relaxed 15 defect structures with PBEsol, and then, with r²SCAN, the best at each charge that the defect held. A relaxation stops, often at its first step in the second functional, once it is predicted to gain under 4 meV more in the first or 8 meV in the second, and that gain is counted. One that runs out of steps may have up to 50 meV left. The size correction (after Kumagai and Oba) uses a static permittivity taken as 9 to 59 by axis. In our DFT code's perturbation theory with r²SCAN a polar vibration is imaginary, at 43i cm⁻¹, so the crystal has no static permittivity of its own, and that vibration is taken as real and very soft.", "VASP then ran DD-RSH-CAM on two of the defect's structures and on the perfect cell, with the atoms held. Those are the states that were stable in r²SCAN or might become so, and the hybrid hasn't tested any other charge. The valence-band top is the perfect cell's highest level, moved by r²SCAN's step from its k-point to the true top, and the gap of 8.9 eV is DD-RSH-CAM's by our DFT code. DD-RSH-CAM's share of exact exchange falls from 100% at short range to 35% at long range, which is the inverse of the crystal's electronic permittivity, and is half way between at 0.3 Å.", "The study in r²SCAN has these doubts. A hole traps itself beside it by 0.97 eV, and in the perfect crystal by 0.97 eV, so the defect hardly binds it, and the energy and levels at a charge of +1 aren't counted. The hybrid ran only on its structures, so a level beside a charge of +1 isn't settled here either.", "As the Fermi level rises through the gap, the defect's charge seems to go from +1 to 0. (+1/0) isn't settled, and came out 1.66 eV above the valence-band top and 7.23 eV below the conduction-band bottom. No negative state was found to be stable in the gap.", "Counting from the valence-band top, the study from r²SCAN's energies, in HSE06's gap of 6.2 eV, has (+1/0) at 0.97 eV. That puts (+1/0) 5.26 eV below HSE06's conduction-band bottom. That study's energy at a charge of +1 isn't plain r²SCAN's, whose self-interaction tends to spread a carrier. The trapped hole's energy is taken from its orbital, as calculated in the same structure without that carrier. Not all of that study's levels are settled.", "At a charge of 0, it has 6 O at 1.98 to 2.24 Å, where Zn had 6 O at 1.97 to 2.28 Å. At a charge of +1, with one unpaired electron and 74% of the atoms' spin on one O, it has 6 O at 1.96 to 2.25 Å, where Zn had 6 O at 1.97 to 2.28 Å.", "At a charge of +1, DD-RSH-CAM leaves a force of 2.8 eV/Å, net of any in the perfect cell, on an atom, so that state might gain up to some tenths of an eV by relaxing. With self-interaction taken out, the study in r²SCAN traps a hole 0.97 eV from the valence-band top, at a charge of +1. Methods can differ by half an eV or more on such a carrier, even on one structure.", "Another form of this crystal is 2 meV per atom lower, so this one may be unstable to a distortion that this supercell can't hold."], "on_the_method": {"known_error": "This sort of defect wasn't checked systematically, but donors' levels deeper than 0.1 eV were 0.4 eV from measured ones on average, and anion vacancies' 0.2 eV."}}, "run_times": {"this_property": ["Our DFT code, r²SCAN DFPT permittivity and Born charges with their ground state (24 atoms, 36 k-points, further k-points of its own for the field's response): 17 s on 16 vCPUs (AMD EPYC).", "Our DFT code, RPA@r²SCAN dielectric matrix at one q-point with its ground state (24 atoms, 2 k-points, 1,143 empty bands, 150 eV screening cutoff): 81 s on 16 vCPUs (Intel Xeon).", "Our DFT code, DD-RSH-CAM single point (24 atoms, 24 k-points): 2.1 min on 16 vCPUs (Intel Xeon).", "Our DFT code, r²SCAN single point (24 atoms, 36 k-points): 9 s on 4 vCPUs (Intel Xeon 6975P-C).", "Our DFT code, HSE06 single point (24 atoms, 24 k-points): 26 s on 16 vCPUs (AMD EPYC).", "Our DFT code, r²SCAN single point with band energies (24 atoms, 90 k-points, bands at 4 k-points): 14 s on 4 vCPUs (Intel Xeon).", "Our DFT code, r²SCAN DFPT Γ-point phonons, permittivity and Born charges with their ground state (24 atoms, 36 k-points, further k-points of its own for the field's response): 46 s on 16 vCPUs (AMD EPYC).", "pydefect, finite-size charge corrections, 19 runs: 3 to 7 s each on 4 vCPUs (AMD EPYC), summing to 69 s.", "Its runs, timed or not, include those on the perfect crystal, and the semilocal search for the defect's structures."]}}